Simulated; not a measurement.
{"formula": "AcNiReO6", "space_group": "P312", "property": "effective masses", "method": {"name": "r²SCAN+U without spin–orbit coupling or phonons, as the bare bands' conductivity masses, averaged over each edge's carriers at 300 K", "program": "The DFT code and BoltzTraP2 26.3.1"}, "notes": ["A carrier's mass is the harmonic mean over directions.", "The distance to the next band is the least at one k-point, among the states within 0.1 eV of the edge.", "A density-of-states mass is that of one band with both spins which would hold as many carriers.", "Spin–orbit coupling on its heavy atoms can change the masses markedly.", "The moments are held in their order, which a real crystal may have lost at 300 K. Another order, even of nearly the same energy, can halve or double a heavy mass.", "These masses can depend strongly on the U, and with the same U two codes differed by a quarter in one of our tests. Real carriers in such a crystal may hop as small polarons, which are left out.", "Coordinates of k are in the reciprocal axes of the conventional cell.", "The remaining notes are on the crystal's structure and ground state.", "In our tests on oxides of divalent Mn or Ni, the gap in r²SCAN with a U was mostly too narrow, by up to 1.8 eV.", "r²SCAN+U can choose the wrong magnetic order, or give one to a crystal that really has none."], "caution": "Some of these results are doubtful; see the notes after them.", "values": {"electron_mass_mₑ": 1.1, "electron_masses_by_direction_mₑ": {"in the ab plane": 1.0, "along c": 1.3}, "electron_density_of_states_mass_mₑ": 0.67, "effective_density_of_conduction_states_at_300_K_per_cm3": 1.4e+19, "conduction_bottom_at": "Γ", "distance_to_the_next_conduction_band_of_its_spin_eV": 0.53, "distance_to_the_conduction_bottom_of_the_other_spin_eV": 0.07, "hole_mass_mₑ": 4.4, "hole_masses_by_direction_mₑ": {"in the ab plane": 3.8, "along c": 6.1}, "hole_density_of_states_mass_mₑ": 4.0, "effective_density_of_valence_states_at_300_K_per_cm3": 2e+20, "valence_top_at": "near k = (0, 0, 0.08)", "distance_to_the_next_valence_band_of_its_spin_eV": 0.0, "distance_to_the_valence_top_of_the_other_spin_eV": 0.44}, "structure": {"cell": {"a": 5.235, "c": 5.256}, "sites": [["Ni", "1a", 0, 0, 0], ["Ac", "1d", "1/3", "2/3", 0.5], ["Re", "1e", "2/3", "1/3", 0], ["O", "6l", 0.3575, 0.0588, 0.7951]], "relaxed_in": "r²SCAN+U (U = 2.4 eV on Ni)", "starting_structure": "a calculated one from the Alexandria database"}, "ground_state": {"method": "r²SCAN+U", "program": "dft", "energy_above_hull_meV_per_atom": 40, "magnetic_order": "ferromagnetic", "kind_of_order_is_decided_in_this_method": false}, "notes_on_the_results": {"notes": ["The remaining notes are on the crystal's structure and ground state.", "The magnetic order is undecided, since the lowest states are too close to rank with confidence.", "The gap depends on the order: in r²SCAN+U and on the same k-points, another state, with opposed spins and no net moment, has a gap that is 0.08 eV wider."], "on_the_method": {"known_error": "We have no test on magnets or on bands as narrow as its holes', whose masses depend strongly on the functional and the U, and whose real carriers often hop as small polarons."}}, "run_times": {"this_property": ["r²SCAN+U single point with band energies, 4 runs (9 atoms, 384 k-points, spin-polarised): from 29 s (bands at 65 k-points) to 1.9 min (bands at 320 k-points) on 16 vCPUs (Intel Xeon), summing to 4.1 min.", "r²SCAN+U single point with band energies, 2 runs (9 atoms, 384 k-points, spin-polarised): 1.8 min (bands at 29 k-points) and 2.2 min (bands at 1 k-point) on 4 vCPUs (Intel Xeon).", "BoltzTraP2, band interpolation and Boltzmann transport (9 atoms, 5 bands, 264 irreducible k-points): 5 s on 4 vCPUs (AMD EPYC).", "Together these used 82 vCPU-minutes."]}}